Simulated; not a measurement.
{"formula": "VRuSb", "space_group": "F-43m", "property": "band gap", "method": {"name": "HSE06, without phonons or spin–orbit coupling, but for the values that name the coupling", "program": "dft", "known_error": "In our tests on 13 compounds of Ru, Rh or Os without moments, to which it gave under 2.3 eV, HSE06's gap was always wider than the measured one, by 0.35 eV on average."}, "notes": ["HSE06's band edges were sought on its k-mesh, at points where the ground state's bands lie at or near their edges, and where its own levels pointed to a narrower gap. So a place that symmetry doesn't fix is usually taken from those bands, and is only rough.", "The change that spin–orbit coupling makes to the gap is from HSE06 made self-consistent with it.", "Coordinates of k are in the reciprocal axes of the conventional cell."], "values": {"band_gap_eV": 1.16, "gap_type": "indirect", "valence_top_at": "L", "conduction_bottom_at": "near k = (0.6, 0.6, 0)", "least_direct_gap_eV": 1.75, "least_direct_gap_at": "near k = (0.6, 0.52, 0.35)", "band_gap_with_spin_orbit_eV": 1.05, "least_direct_gap_with_spin_orbit_eV": 1.62}, "structure": {"cell": {"a": 6.007}, "sites": [["V", "4a", 0, 0, 0], ["Ru", "4c", 0.25, 0.25, 0.25], ["Sb", "4b", 0.5, 0.5, 0.5]], "relaxed_in": "r²SCAN", "starting_structure": "a calculated one from the Materials Project"}, "ground_state": {"method": "r²SCAN", "program": "dft", "energy_above_hull_meV_per_atom": 14, "band_gap_eV": 0.45, "band_gap_with_spin_orbit_eV": 0.42, "magnetic_order": "none"}, "run_times": {"this_property": ["HSE06 single point with band energies, 2 runs (3 atoms): 6 s (4×4×4 k-mesh, bands at 2 k-points) and 73 s (7×7×7 k-mesh, bands at 7 k-points) on 16 vCPUs (AMD EPYC).", "HSE06+SOC single point with band energies (3 atoms, 4×4×4 k-mesh, bands at 2 k-points): 37 s on 16 vCPUs (AMD EPYC).", "Together these used 31 vCPU-minutes."]}}